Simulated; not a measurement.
{"formula": "Li6LaPd2", "space_group": "P4/mmm", "property": "plasma frequency and Fermi velocity", "method": {"name": "r²SCAN", "program": "The DFT code and BoltzTraP2 26.3.1", "known_error": "In our tests on 28 metals, its plasma frequencies missed the measured ones by 13% in the median and were mostly too high, most of all in the magnets Fe and FeSn, at 1.7 and 2.6 times the measured."}, "notes": ["BoltzTraP2 interpolated the bands from 1887 irreducible k-points. The sums over the Fermi surface are at 300 K, without spin–orbit coupling. The plasma frequency is Drude's, unscreened. All electrons are taken to have one mean free path λ, which isn't calculated. Correlations that make electrons heavier are left out."], "structure": {"cell": {"a": 4.028, "c": 10.909}, "sites": [["Li", "1a", 0, 0, 0], ["Li", "1c", 0.5, 0.5, 0], ["Li", "4i", 0, 0.5, 0.2196], ["La", "1b", 0, 0, 0.5], ["Pd", "2h", 0.5, 0.5, 0.3762]], "relaxed_in": "r²SCAN", "starting_structure": "a calculated one from the Alexandria database"}, "values": {"plasma_frequency_eV": 4.08, "rms_fermi_velocity_1e5_m_per_s": 5.77, "resistivity_times_mean_free_path_1e-16_ohm_m2": 18.1, "lowest_plasma_frequency_eV": 3.81, "highest_plasma_frequency_eV": 4.55, "resistivity_times_mean_free_path_along_best_axis_1e-16_ohm_m2": 14.3, "resistivity_times_mean_free_path_along_worst_axis_1e-16_ohm_m2": 20.8}, "ground_state": {"method": "r²SCAN", "program": "dft", "energy_above_hull_meV_per_atom": 6, "magnetic_order": "none"}, "notes_on_the_results": {"notes": ["The plasma frequency is 3.81 eV in the ab plane and 4.55 along c, with a root mean square of 4.08. On their own k-mesh, these sums have 0.38 states per eV and atom at the Fermi level.", "The resistivity times λ is 20.8 × 10⁻¹⁶ Ω m² in the ab plane and 14.3 along c, with a harmonic mean of 18.1."]}, "run_times": {"this_property": ["r²SCAN single point with band energies (9 atoms, 256 k-points, bands at 50 k-points): 16 s on 4 vCPUs (Intel Xeon).", "r²SCAN single point with band energies, 8 runs (9 atoms, 256 k-points): from 5 s to 28 s (both of those: bands at 320 k-points) on 16 vCPUs, summing to 1.7 min.", "BoltzTraP2, band interpolation and Boltzmann transport, 5 runs (9 atoms, 7 bands): from 6 s (288 irreducible k-points) to 24 s (1,887 irreducible k-points) on 4 vCPUs (AMD EPYC), summing to 52 s.", "Together these used 32 vCPU-minutes."]}}